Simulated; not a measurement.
{"formula": "CsAg2HfF8", "space_group": "C2/m", "property": "magnetic ground state among collinear orders", "method": {"name": "r²SCAN", "program": "dft", "known_error": "On insulators without a U in our tests, it told rightly whether a magnet has a net moment or is an antiferromagnet in 124 of 135, missed measured ordered moments by 0.4 μB on average, and gave an order to 9 of 22 that really have none. Its competing phases and elements may have used any of our builds. Put on one zero, their energies agreed within 0.13 meV per atom in nine of ten, but about one magnetic run in fifty ended in another state."}, "notes": ["The moments are spins alone, and a site's is that within a sphere whose radius is about 0.4 of its atom's shortest bond.", "A label such as F2 counts that element's sites, in the structure's order.", "The values with spin–orbit coupling rest on a further run, with no atom moved and the spins started along c. All the others leave it out."], "caution": "Some of these results are doubtful; see the notes after them.", "structure": {"cell": {"a": 8.49, "b": 6.745, "c": 8.378, "beta": 109.53}, "sites": [["Cs", "2a", 0, 0, 0], ["Ag", "4i", 0.4496, 0, 0.7774], ["Hf", "2c", 0, 0, 0.5], ["F", "4i", 0.2456, 0, 0.5318], ["F", "4i", 0.3459, 0, 0.9891], ["F", "8j", 0.041, 0.2054, 0.6816]], "relaxed_in": "r²SCAN", "starting_structure": "a calculated one from the Alexandria database"}, "values": {"magnetic_order": "ferromagnetic", "kind_of_order_is_decided_in_this_method": false, "net_moment_μB_per_formula_unit": 1.0, "magnetisation_T": 0.052, "site_moments_μB": {"Ag": 0.3, "F2": 0.14}, "with_spin_orbit": {"sizes_of_spin_moments_μB": {"Ag": 0.29}, "net_spin_moment_μB_per_formula_unit": 0.98}, "without_it_on_the_same_k_points": {"sizes_of_spin_moments_μB": {"Ag": 0.3}, "net_spin_moment_μB_per_formula_unit": 1.0}, "list_of_orders": [{"order": "spins opposed in none of the Ag–Ag pairs at 3.54 Å, none at 5.00 Å and half at 5.42 Å", "energy_meV_per_magnetic_atom": 0.0}, {"order": "spins opposed in none of the Ag–Ag pairs at 3.54 Å, all at 5.00 Å and none at 5.42 Å", "energy_meV_per_magnetic_atom": 0.0}, {"order": "spins opposed in none of the Ag–Ag pairs at 3.54 Å, all at 5.00 Å and half at 5.42 Å", "energy_meV_per_magnetic_atom": 0.0}, {"order": "parallel spins", "energy_meV_per_magnetic_atom": 0}, {"order": "spins opposed in all of the Ag–Ag pairs at 3.54 Å, none at 5.00 Å and all at 5.42 Å", "energy_meV_per_magnetic_atom": 87}]}, "ground_state": {"method": "r²SCAN", "program": "dft", "energy_above_hull_meV_per_atom": 89}, "notes_on_the_results": {"notes": ["By their coarse meshes of k-points, the list's energies can be several meV off.", "The magnetic order is undecided, since the lowest states are too close to rank with confidence. One of them has opposed spins and no net moment, and the values are for another.", "This is the lowest state found from 13 collinear starts. The list's distances and energies, per Ag, are from rougher runs with fewer k-points, on the structure relaxed from parallel spins. With the full k-points, and relaxed only where that promised a gain, the best other state lies within 0.1 meV per Ag of it. The gap depends on the order: in r²SCAN and on the same k-points, another state, with opposed spins and no net moment, has a gap that is 0.12 eV wider. The list leaves out further states, from 0.0 up. In the list, the state at +87 is a metal.", "In r²SCAN, a gap as narrow as this crystal's is often half the real one, or less."]}}